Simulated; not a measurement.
{"series": "dissociative adsorption, as the site's atoms change (reaction: AsH₃(g) → AsH₂* + H*; crystal: Ge; face: (001)-2×1; cover of the other sites: none; site: the two atoms of one dimer)", "what_changes": "the site's atoms", "about": "These values are gathered from the members' own records, and the series may have further members that aren't given here. A pair of members is compared in the methods that have both. The methods disagree on it if two put it in opposite orders, each by more than any stated margin, and it's otherwise too close to tell if one is within that margin. Signs are counted likewise. A percentage is null where the mean size is within the margin. Agreement between methods doesn't show that they're right.", "quantities": [{"quantity": "the barrier from the lowest earlier minimum on the surface to the saddle, in eV", "methods_and_checks": ["Plane-wave PAW DFT on slabs in the DFT code, with no zero-point terms. A learned potential proposed the structures, r²SCAN+rVV10 converged them, and any other method is a single point on those. This sort of step missed our check against measurements. Against 3 measured activation energies of hydrides' and HCl's sticking on Si(001) and Ge(001), with zero-point terms added and the lowest of our mechanisms for each, r²SCAN+rVV10 was off by 0.33 eV on average (98% of their mean size), and too low in each. On the same structures the error was 0.26 eV (77%) in HSE06-D3(BJ), 0.21 eV (62%) in rev-vdW-DF2, 0.19 eV (57%) in RPBE. An apparent activation energy of sticking is only a rough measure of the saddle's energy from the gas. RPBE has no dispersion term, so can put a state that dispersion binds, as it does a large adsorbed molecule, far too high. The methods' agreement is therefore also counted without it."], "members": [{"member": "at the two atoms of one dimer (bare Ge and bare B)", "note": "Its reaction energy is for the product in which AsH₂ goes to the Ge atom and H to the B atom, and its other values are for a path on which AsH₂ goes to the B atom and H to the Ge atom.", "r²SCAN+rVV10": 0.69, "HSE06-D3(BJ)": 0.76, "rev-vdW-DF2": 0.58, "RPBE": 0.6}, {"member": "at the two atoms of one dimer (bare Ge and bare Ga)", "note": "Its own record lists a doubt.", "r²SCAN+rVV10": 0.79, "HSE06-D3(BJ)": 0.86, "rev-vdW-DF2": 0.7, "RPBE": 0.57}, {"member": "at the two atoms of one dimer (bare Ge and bare Ge)", "r²SCAN+rVV10": 0.7, "HSE06-D3(BJ)": 0.8, "rev-vdW-DF2": 0.72, "RPBE": 0.72}, {"member": "at the two atoms of one dimer (bare Ge and bare P)", "note": "Its own record lists a doubt. The program warned of one of its states in HSE06-D3(BJ).", "r²SCAN+rVV10": 0.87, "HSE06-D3(BJ)": 0.97, "rev-vdW-DF2": 0.79, "RPBE": 0.83}, {"member": "at the two atoms of one dimer (bare Ge and bare Si)", "note": "Its reaction energy is for the product in which AsH₂ goes to the Ge atom and H to the Si atom, and its other values are for a path on which AsH₂ goes to the Si atom and H to the Ge atom.", "r²SCAN+rVV10": 0.64, "HSE06-D3(BJ)": 0.73, "rev-vdW-DF2": 0.65, "RPBE": 0.64}, {"member": "at the two atoms of one dimer (bare Ge and bare Sn)", "note": "Its reaction energy is for the product in which AsH₂ goes to the Sn atom and H to the Ge atom, and its other values are for a path on which AsH₂ goes to the Ge atom and H to the Sn atom.", "r²SCAN+rVV10": 0.9, "HSE06-D3(BJ)": 1.04, "rev-vdW-DF2": 0.91, "RPBE": 0.89}], "agreement": {"margin": 0.03, "all methods but RPBE": {"on_each_member's_sign": {"agree": 6, "disagree": 0}, "on_each_pair's_order": {"agree": 11, "disagree": 1, "too_close_to_tell": 3}}, "all methods": {"on_each_member's_sign": {"agree": 6, "disagree": 0}, "on_each_pair's_order": {"agree": 9, "disagree": 3, "too_close_to_tell": 3}}, "HSE06-D3(BJ) against r²SCAN+rVV10": {"on_each_member's_sign": {"agree": 6, "disagree": 0}, "on_each_pair's_order": {"agree": 12, "disagree": 0, "too_close_to_tell": 3}, "mean_difference": 0.095, "mean_absolute_difference_as_percent_of_the_mean_size": 12.4, "mean_absolute_difference_in_changes_between_members_as_percent_of_their_mean_size": 23.3}, "rev-vdW-DF2 against r²SCAN+rVV10": {"on_each_member's_sign": {"agree": 6, "disagree": 0}, "on_each_pair's_order": {"agree": 11, "disagree": 1, "too_close_to_tell": 3}, "mean_difference": -0.04, "mean_absolute_difference_as_percent_of_the_mean_size": 7.0, "mean_absolute_difference_in_changes_between_members_as_percent_of_their_mean_size": 53.9}, "RPBE against r²SCAN+rVV10": {"on_each_member's_sign": {"agree": 6, "disagree": 0}, "on_each_pair's_order": {"agree": 9, "disagree": 3, "too_close_to_tell": 3}, "mean_difference": -0.0567, "mean_absolute_difference_as_percent_of_the_mean_size": 8.3, "mean_absolute_difference_in_changes_between_members_as_percent_of_their_mean_size": 77.7}}}, {"quantity": "the largest rise on the whole way from the reactants to the products, any desorption included, in eV", "methods_and_checks": ["Plane-wave PAW DFT on slabs in the DFT code, with no zero-point terms. A learned potential proposed the structures, r²SCAN+rVV10 converged them, and any other method is a single point on those. This sort of step missed our check against measurements. Against 3 measured activation energies of hydrides' and HCl's sticking on Si(001) and Ge(001), with zero-point terms added and the lowest of our mechanisms for each, r²SCAN+rVV10 was off by 0.33 eV on average (98% of their mean size), and too low in each. On the same structures the error was 0.26 eV (77%) in HSE06-D3(BJ), 0.21 eV (62%) in rev-vdW-DF2, 0.19 eV (57%) in RPBE. An apparent activation energy of sticking is only a rough measure of the saddle's energy from the gas. RPBE has no dispersion term, so can put a state that dispersion binds, as it does a large adsorbed molecule, far too high. The methods' agreement is therefore also counted without it."], "members": [{"member": "at the two atoms of one dimer (bare Ge and bare B)", "note": "Its reaction energy is for the product in which AsH₂ goes to the Ge atom and H to the B atom, and its other values are for a path on which AsH₂ goes to the B atom and H to the Ge atom.", "r²SCAN+rVV10": 0.69, "HSE06-D3(BJ)": 0.76, "rev-vdW-DF2": 0.58, "RPBE": 0.6}, {"member": "at the two atoms of one dimer (bare Ge and bare Ga)", "note": "Its own record lists a doubt.", "r²SCAN+rVV10": 0.79, "HSE06-D3(BJ)": 0.86, "rev-vdW-DF2": 0.7, "RPBE": 0.57}, {"member": "at the two atoms of one dimer (bare Ge and bare Ge)", "r²SCAN+rVV10": 0.7, "HSE06-D3(BJ)": 0.8, "rev-vdW-DF2": 0.72, "RPBE": 0.72}, {"member": "at the two atoms of one dimer (bare Ge and bare P)", "note": "Its own record lists a doubt. The program warned of one of its states in HSE06-D3(BJ).", "r²SCAN+rVV10": 0.87, "HSE06-D3(BJ)": 0.97, "rev-vdW-DF2": 0.79, "RPBE": 0.83}, {"member": "at the two atoms of one dimer (bare Ge and bare Si)", "note": "Its reaction energy is for the product in which AsH₂ goes to the Ge atom and H to the Si atom, and its other values are for a path on which AsH₂ goes to the Si atom and H to the Ge atom.", "r²SCAN+rVV10": 0.64, "HSE06-D3(BJ)": 0.73, "rev-vdW-DF2": 0.65, "RPBE": 0.64}, {"member": "at the two atoms of one dimer (bare Ge and bare Sn)", "note": "Its reaction energy is for the product in which AsH₂ goes to the Sn atom and H to the Ge atom, and its other values are for a path on which AsH₂ goes to the Ge atom and H to the Sn atom.", "r²SCAN+rVV10": 0.9, "HSE06-D3(BJ)": 1.04, "rev-vdW-DF2": 0.91, "RPBE": 0.89}], "agreement": {"margin": 0.03, "all methods but RPBE": {"on_each_member's_sign": {"agree": 6, "disagree": 0}, "on_each_pair's_order": {"agree": 11, "disagree": 1, "too_close_to_tell": 3}}, "all methods": {"on_each_member's_sign": {"agree": 6, "disagree": 0}, "on_each_pair's_order": {"agree": 9, "disagree": 3, "too_close_to_tell": 3}}, "HSE06-D3(BJ) against r²SCAN+rVV10": {"on_each_member's_sign": {"agree": 6, "disagree": 0}, "on_each_pair's_order": {"agree": 12, "disagree": 0, "too_close_to_tell": 3}, "mean_difference": 0.095, "mean_absolute_difference_as_percent_of_the_mean_size": 12.4, "mean_absolute_difference_in_changes_between_members_as_percent_of_their_mean_size": 23.3}, "rev-vdW-DF2 against r²SCAN+rVV10": {"on_each_member's_sign": {"agree": 6, "disagree": 0}, "on_each_pair's_order": {"agree": 11, "disagree": 1, "too_close_to_tell": 3}, "mean_difference": -0.04, "mean_absolute_difference_as_percent_of_the_mean_size": 7.0, "mean_absolute_difference_in_changes_between_members_as_percent_of_their_mean_size": 53.9}, "RPBE against r²SCAN+rVV10": {"on_each_member's_sign": {"agree": 6, "disagree": 0}, "on_each_pair's_order": {"agree": 9, "disagree": 3, "too_close_to_tell": 3}, "mean_difference": -0.0567, "mean_absolute_difference_as_percent_of_the_mean_size": 8.3, "mean_absolute_difference_in_changes_between_members_as_percent_of_their_mean_size": 77.7}}}, {"quantity": "the saddle's energy from the gas, in eV", "methods_and_checks": ["Plane-wave PAW DFT on slabs in the DFT code, with no zero-point terms. A learned potential proposed the structures, r²SCAN+rVV10 converged them, and any other method is a single point on those. This sort of step missed our check against measurements. Against 3 measured activation energies of hydrides' and HCl's sticking on Si(001) and Ge(001), with zero-point terms added and the lowest of our mechanisms for each, r²SCAN+rVV10 was off by 0.33 eV on average (98% of their mean size), and too low in each. On the same structures the error was 0.26 eV (77%) in HSE06-D3(BJ), 0.21 eV (62%) in rev-vdW-DF2, 0.19 eV (57%) in RPBE. An apparent activation energy of sticking is only a rough measure of the saddle's energy from the gas. RPBE has no dispersion term, so can put a state that dispersion binds, as it does a large adsorbed molecule, far too high. The methods' agreement is therefore also counted without it."], "members": [{"member": "at the two atoms of one dimer (bare Ge and bare B)", "note": "Its reaction energy is for the product in which AsH₂ goes to the Ge atom and H to the B atom, and its other values are for a path on which AsH₂ goes to the B atom and H to the Ge atom.", "r²SCAN+rVV10": -0.21, "HSE06-D3(BJ)": -0.38, "rev-vdW-DF2": -0.11, "RPBE": 0.31}, {"member": "at the two atoms of one dimer (bare Ge and bare Ga)", "note": "Its own record lists a doubt.", "r²SCAN+rVV10": 0.03, "HSE06-D3(BJ)": -0.03, "rev-vdW-DF2": 0.13, "RPBE": 0.38}, {"member": "at the two atoms of one dimer (bare Ge and bare Ge)", "r²SCAN+rVV10": -0.12, "HSE06-D3(BJ)": -0.17, "rev-vdW-DF2": 0.1, "RPBE": 0.51}, {"member": "at the two atoms of one dimer (bare Ge and bare P)", "note": "Its own record lists a doubt. The program warned of one of its states in HSE06-D3(BJ).", "r²SCAN+rVV10": 0.01, "HSE06-D3(BJ)": -0.08, "rev-vdW-DF2": 0.12, "RPBE": 0.51}, {"member": "at the two atoms of one dimer (bare Ge and bare Si)", "note": "Its reaction energy is for the product in which AsH₂ goes to the Ge atom and H to the Si atom, and its other values are for a path on which AsH₂ goes to the Si atom and H to the Ge atom.", "r²SCAN+rVV10": -0.31, "HSE06-D3(BJ)": -0.37, "rev-vdW-DF2": -0.08, "RPBE": 0.33}, {"member": "at the two atoms of one dimer (bare Ge and bare Sn)", "note": "Its reaction energy is for the product in which AsH₂ goes to the Sn atom and H to the Ge atom, and its other values are for a path on which AsH₂ goes to the Ge atom and H to the Sn atom.", "r²SCAN+rVV10": 0.03, "HSE06-D3(BJ)": 0.02, "rev-vdW-DF2": 0.25, "RPBE": 0.68}], "agreement": {"margin": 0.03, "all methods but RPBE": {"on_each_member's_sign": {"agree": 2, "disagree": 2, "too_close_to_tell": 2}, "on_each_pair's_order": {"agree": 9, "disagree": 0, "too_close_to_tell": 6}}, "all methods": {"on_each_member's_sign": {"agree": 0, "disagree": 4, "too_close_to_tell": 2}, "on_each_pair's_order": {"agree": 9, "disagree": 2, "too_close_to_tell": 4}}, "HSE06-D3(BJ) against r²SCAN+rVV10": {"on_each_member's_sign": {"agree": 3, "disagree": 0, "too_close_to_tell": 3}, "on_each_pair's_order": {"agree": 11, "disagree": 0, "too_close_to_tell": 4}, "mean_difference": -0.0733, "mean_absolute_difference_as_percent_of_the_mean_size": 62.0, "mean_absolute_difference_in_changes_between_members_as_percent_of_their_mean_size": 36.1}, "rev-vdW-DF2 against r²SCAN+rVV10": {"on_each_member's_sign": {"agree": 2, "disagree": 1, "too_close_to_tell": 3}, "on_each_pair's_order": {"agree": 9, "disagree": 0, "too_close_to_tell": 6}, "mean_difference": 0.163, "mean_absolute_difference_as_percent_of_the_mean_size": 138.0, "mean_absolute_difference_in_changes_between_members_as_percent_of_their_mean_size": 43.9}, "RPBE against r²SCAN+rVV10": {"on_each_member's_sign": {"agree": 0, "disagree": 3, "too_close_to_tell": 3}, "on_each_pair's_order": {"agree": 9, "disagree": 1, "too_close_to_tell": 5}, "mean_difference": 0.548, "mean_absolute_difference_as_percent_of_the_mean_size": 463.4, "mean_absolute_difference_in_changes_between_members_as_percent_of_their_mean_size": 79.6}}}, {"quantity": "the adsorption energy, in eV", "methods_and_checks": ["Plane-wave PAW DFT on slabs in the DFT code, with no zero-point terms. A learned potential proposed the structures, r²SCAN+rVV10 converged them, and any other method is a single point on those. This sort of step missed our check against measurements. Against 3 measured activation energies of hydrides' and HCl's sticking on Si(001) and Ge(001), with zero-point terms added and the lowest of our mechanisms for each, r²SCAN+rVV10 was off by 0.33 eV on average (98% of their mean size), and too low in each. On the same structures the error was 0.26 eV (77%) in HSE06-D3(BJ), 0.21 eV (62%) in rev-vdW-DF2, 0.19 eV (57%) in RPBE. An apparent activation energy of sticking is only a rough measure of the saddle's energy from the gas. RPBE has no dispersion term, so can put a state that dispersion binds, as it does a large adsorbed molecule, far too high. The methods' agreement is therefore also counted without it."], "members": [{"member": "at the two atoms of one dimer (bare Ge and bare B)", "note": "Its reaction energy is for the product in which AsH₂ goes to the Ge atom and H to the B atom, and its other values are for a path on which AsH₂ goes to the B atom and H to the Ge atom.", "r²SCAN+rVV10": -0.9, "HSE06-D3(BJ)": -1.14, "rev-vdW-DF2": -0.7, "RPBE": -0.29}, {"member": "at the two atoms of one dimer (bare Ge and bare Ga)", "note": "Its own record lists a doubt.", "r²SCAN+rVV10": -0.76, "HSE06-D3(BJ)": -0.89, "rev-vdW-DF2": -0.57, "RPBE": -0.19}, {"member": "at the two atoms of one dimer (bare Ge and bare Ge)", "r²SCAN+rVV10": -0.82, "HSE06-D3(BJ)": -0.97, "rev-vdW-DF2": -0.62, "RPBE": -0.2}, {"member": "at the two atoms of one dimer (bare Ge and bare P)", "note": "Its own record lists a doubt. The program warned of one of its states in HSE06-D3(BJ).", "r²SCAN+rVV10": -0.87, "HSE06-D3(BJ)": -1.05, "rev-vdW-DF2": -0.67, "RPBE": -0.32}, {"member": "at the two atoms of one dimer (bare Ge and bare Si)", "note": "Its reaction energy is for the product in which AsH₂ goes to the Ge atom and H to the Si atom, and its other values are for a path on which AsH₂ goes to the Si atom and H to the Ge atom.", "r²SCAN+rVV10": -0.95, "HSE06-D3(BJ)": -1.1, "rev-vdW-DF2": -0.73, "RPBE": -0.31}, {"member": "at the two atoms of one dimer (bare Ge and bare Sn)", "note": "Its reaction energy is for the product in which AsH₂ goes to the Sn atom and H to the Ge atom, and its other values are for a path on which AsH₂ goes to the Ge atom and H to the Sn atom.", "r²SCAN+rVV10": -0.87, "HSE06-D3(BJ)": -1.02, "rev-vdW-DF2": -0.65, "RPBE": -0.21}], "agreement": {"margin": 0.03, "all methods but RPBE": {"on_each_member's_sign": {"agree": 6, "disagree": 0}, "on_each_pair's_order": {"agree": 10, "disagree": 1, "too_close_to_tell": 4}}, "all methods": {"on_each_member's_sign": {"agree": 6, "disagree": 0}, "on_each_pair's_order": {"agree": 7, "disagree": 1, "too_close_to_tell": 7}}, "HSE06-D3(BJ) against r²SCAN+rVV10": {"on_each_member's_sign": {"agree": 6, "disagree": 0}, "on_each_pair's_order": {"agree": 11, "disagree": 1, "too_close_to_tell": 3}, "mean_difference": -0.167, "mean_absolute_difference_as_percent_of_the_mean_size": 19.3, "mean_absolute_difference_in_changes_between_members_as_percent_of_their_mean_size": 53.8}, "rev-vdW-DF2 against r²SCAN+rVV10": {"on_each_member's_sign": {"agree": 6, "disagree": 0}, "on_each_pair's_order": {"agree": 10, "disagree": 0, "too_close_to_tell": 5}, "mean_difference": 0.205, "mean_absolute_difference_as_percent_of_the_mean_size": 23.8, "mean_absolute_difference_in_changes_between_members_as_percent_of_their_mean_size": 17.6}, "RPBE against r²SCAN+rVV10": {"on_each_member's_sign": {"agree": 6, "disagree": 0}, "on_each_pair's_order": {"agree": 7, "disagree": 0, "too_close_to_tell": 8}, "mean_difference": 0.608, "mean_absolute_difference_as_percent_of_the_mean_size": 70.6, "mean_absolute_difference_in_changes_between_members_as_percent_of_their_mean_size": 64.7}}}, {"quantity": "the reaction energy, in eV", "methods_and_checks": ["Plane-wave PAW DFT on slabs in the DFT code, with no zero-point terms. A learned potential proposed the structures, r²SCAN+rVV10 converged them, and any other method is a single point on those. This sort of step missed our check against measurements. Against 3 measured activation energies of hydrides' and HCl's sticking on Si(001) and Ge(001), with zero-point terms added and the lowest of our mechanisms for each, r²SCAN+rVV10 was off by 0.33 eV on average (98% of their mean size), and too low in each. On the same structures the error was 0.26 eV (77%) in HSE06-D3(BJ), 0.21 eV (62%) in rev-vdW-DF2, 0.19 eV (57%) in RPBE. An apparent activation energy of sticking is only a rough measure of the saddle's energy from the gas. RPBE has no dispersion term, so can put a state that dispersion binds, as it does a large adsorbed molecule, far too high. The methods' agreement is therefore also counted without it."], "members": [{"member": "at the two atoms of one dimer (bare Ge and bare B)", "note": "Its reaction energy is for the product in which AsH₂ goes to the Ge atom and H to the B atom, and its other values are for a path on which AsH₂ goes to the B atom and H to the Ge atom.", "r²SCAN+rVV10": -1.96, "HSE06-D3(BJ)": -2.12, "rev-vdW-DF2": -1.72, "RPBE": -1.35}, {"member": "at the two atoms of one dimer (bare Ge and bare Ga)", "note": "Its own record lists a doubt.", "r²SCAN+rVV10": -1.28, "HSE06-D3(BJ)": -1.35, "rev-vdW-DF2": -1.01, "RPBE": -0.7}, {"member": "at the two atoms of one dimer (bare Ge and bare Ge)", "r²SCAN+rVV10": -1.76, "HSE06-D3(BJ)": -1.83, "rev-vdW-DF2": -1.39, "RPBE": -1.01}, {"member": "at the two atoms of one dimer (bare Ge and bare P)", "note": "Its own record lists a doubt. The program warned of one of its states in HSE06-D3(BJ).", "r²SCAN+rVV10": -1.49, "HSE06-D3(BJ)": -1.66, "rev-vdW-DF2": -1.29, "RPBE": -0.96}, {"member": "at the two atoms of one dimer (bare Ge and bare Si)", "note": "Its reaction energy is for the product in which AsH₂ goes to the Ge atom and H to the Si atom, and its other values are for a path on which AsH₂ goes to the Si atom and H to the Ge atom.", "r²SCAN+rVV10": -2.08, "HSE06-D3(BJ)": -2.13, "rev-vdW-DF2": -1.73, "RPBE": -1.38}, {"member": "at the two atoms of one dimer (bare Ge and bare Sn)", "note": "Its reaction energy is for the product in which AsH₂ goes to the Sn atom and H to the Ge atom, and its other values are for a path on which AsH₂ goes to the Ge atom and H to the Sn atom.", "r²SCAN+rVV10": -1.53, "HSE06-D3(BJ)": -1.58, "rev-vdW-DF2": -1.16, "RPBE": -0.84}], "agreement": {"margin": 0.03, "all methods but RPBE": {"on_each_member's_sign": {"agree": 6, "disagree": 0}, "on_each_pair's_order": {"agree": 13, "disagree": 1, "too_close_to_tell": 1}}, "all methods": {"on_each_member's_sign": {"agree": 6, "disagree": 0}, "on_each_pair's_order": {"agree": 13, "disagree": 1, "too_close_to_tell": 1}}, "HSE06-D3(BJ) against r²SCAN+rVV10": {"on_each_member's_sign": {"agree": 6, "disagree": 0}, "on_each_pair's_order": {"agree": 13, "disagree": 1, "too_close_to_tell": 1}, "mean_difference": -0.095, "mean_absolute_difference_as_percent_of_the_mean_size": 5.6, "mean_absolute_difference_in_changes_between_members_as_percent_of_their_mean_size": 16.5}, "rev-vdW-DF2 against r²SCAN+rVV10": {"on_each_member's_sign": {"agree": 6, "disagree": 0}, "on_each_pair's_order": {"agree": 13, "disagree": 1, "too_close_to_tell": 1}, "mean_difference": 0.3, "mean_absolute_difference_as_percent_of_the_mean_size": 17.8, "mean_absolute_difference_in_changes_between_members_as_percent_of_their_mean_size": 23.4}, "RPBE against r²SCAN+rVV10": {"on_each_member's_sign": {"agree": 6, "disagree": 0}, "on_each_pair's_order": {"agree": 13, "disagree": 1, "too_close_to_tell": 1}, "mean_difference": 0.643, "mean_absolute_difference_as_percent_of_the_mean_size": 38.2, "mean_absolute_difference_in_changes_between_members_as_percent_of_their_mean_size": 27.3}}}]}